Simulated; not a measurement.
{"formula": "Tl2TcCl4F2", "space_group": "C2/m", "property": "magnetic ordering temperature, exchange couplings and magnons", "method": {"name": "r²SCAN+rVV10 fit to collinear orders' energies, with a classical Monte Carlo", "program": "The DFT code and UppASD 6.0.2", "known_error": "On insulators in our tests, it came within a quarter of the measured ordering temperature for 8 of 17, and was mostly too high."}, "notes": ["These values belong to the calculated collinear order, which may well not be the real one, and another order would have others.", "The couplings are from the energies of collinear orders, with the relaxed crystal held. 18 runs were made, in cells of up to 36 atoms. The k-meshes have 12 to 32 points.", "The model leaves out anisotropy, which can hold a collinear order against a small gain.", "The Curie–Weiss temperature is much rougher than an ordering temperature, and can have the wrong sign where couplings compete.", "A coupling's neighbours are the number of such pairs that an atom of its first site has, on average.", "With the same couplings, quantum spins S would have mean-field and Curie–Weiss temperatures (S + 1)/S times as large as these classical ones.", "The values leave out spin–orbit coupling.", "The remaining notes are on the crystal's structure and ground state.", "Without a U, the gap in r²SCAN+rVV10 of a compound with moments on an open d shell can be several times too narrow.", "r²SCAN+rVV10 can choose the wrong magnetic order, or give one to a crystal that really has none."], "caution": "Some of these results are doubtful; see the notes after them.", "structure": {"cell": {"a": 10.965, "b": 6.82, "c": 5.514, "beta": 100.73}, "sites": [["Tl", "4i", 0.3287, 0, 0.6854], ["Tc", "2a", 0, 0, 0], ["Cl", "8j", 0.0976, 0.2462, 0.8036], ["F", "4i", 0.1412, 0, 0.2701]], "relaxed_in": "r²SCAN+rVV10", "starting_structure": "a calculated one from the Alexandria database"}, "values": {"neel_temperature_K": null, "mean_field_temperature_K": null, "curie_weiss_temperature_K": -38, "model_keeps_the_order": false, "magnon_bandwidth_meV": null, "mean_spins_with_what_they_induce_μB": {"Tc": 3.0}, "chief_couplings": [{"pair": "Tc–Tc", "distance_Å": 5.51, "neighbours": 2, "spins": "opposed", "J_meV": -1.42}, {"pair": "Tc–Tc", "distance_Å": 6.46, "neighbours": 4, "spins": "opposed", "J_meV": -1.29}, {"pair": "Tc–Tc", "distance_Å": 6.82, "neighbours": 2, "spins": "parallel", "J_meV": -1.12}, {"pair": "Tc–Tc", "distance_Å": 7.8, "neighbours": 4, "spins": "parallel", "J_meV": 0.07}, {"pair": "Tc–Tc", "distance_Å": 8.77, "neighbours": 4, "spins": "opposed", "J_meV": 0.05}]}, "ground_state": {"method": "r²SCAN+rVV10", "program": "dft", "energy_above_hull_meV_per_atom": 30, "magnetic_order": "antiferromagnetic"}, "notes_on_the_results": {"notes": ["They are fitted to E = −Σ J e·e over pairs of unit vectors, so a positive J favours parallel spins. There are 6 couplings, out to 9.1 Å, which take in those of longer bonds. Of the couplings, 1 is too small to tell from none, and taken as none. The fit misses the energies by 0.02 meV per spin, where those energies span 7.8 meV per spin.", "All of one atom's couplings add up to: Tc +5.79 meV. In such a sum each counts as positive where it favours this order. In the model, parallel spins lie 7.8 meV per spin above this order, with the structure held.", "Cooled in UppASD, the model ends in a spiral or canted state, 0.49 meV per spin below this order. That gain is 14.6% of the cooled state's energy. In that state the Tc–Tc pairs at 6.46 Å that are opposed in this order have a mean cosine of −0.55, and the Tc–Tc pairs at 6.82 Å that are parallel in this order have a mean cosine of −0.38.", "In a classical Monte Carlo (UppASD) the cooled state orders at 15 K, against 26 K in mean field. Since that state isn't the collinear order that was calculated, neither of its temperatures is given as a value."]}, "run_times": {"this_property": ["r²SCAN+rVV10 single point, 18 runs (spin-polarised): from 6 s (18 atoms, 24 k-points) to 32 s (36 atoms, 18 k-points) on 16 vCPUs, summing to 4.4 min.", "UppASD, classical Heisenberg Monte Carlo temperature scan with the model's ground state (2 spins and 16 couplings per cell, supercells of some thousands of spins): 25 s on 16 vCPUs (Intel Xeon).", "Together these used 78 vCPU-minutes."]}}